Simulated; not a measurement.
{"formula": "Ti2Cu3", "space_group": "I4/mmm", "property": "plasma frequency and Fermi velocity", "method": {"name": "r²SCAN", "program": "The DFT code and BoltzTraP2 26.3.1", "known_error": "In our tests on 28 metals, its plasma frequencies missed the measured ones by 13% in the median and were mostly too high, most of all in the magnets Fe and FeSn, at 1.7 and 2.6 times the measured."}, "notes": ["BoltzTraP2 interpolated the bands from 387 irreducible k-points. The sums over the Fermi surface are at 300 K, without spin–orbit coupling. The plasma frequency is Drude's, unscreened. All electrons are taken to have one mean free path λ, which isn't calculated. Correlations that make electrons heavier are left out.", "These are the figures of the magnetic order that is given, and can change much with that order.", "The remaining notes are on the crystal's structure and ground state.", "A real form can lie above another if it is made at high pressure or temperature. DFT can also misrank two forms, as r²SCAN puts rutile above anatase, and hcp Co above bcc.", "r²SCAN can give a metal moments that are too large, or that the real one lacks, and can choose the wrong order."], "caution": "The crystal's structure or ground state is in some doubt; see the notes after the results.", "structure": {"cell": {"a": 3.099, "c": 14.207}, "sites": [["Ti", "4e", 0, 0, 0.3952], ["Cu", "2a", 0, 0, 0], ["Cu", "4e", 0, 0, 0.2062]], "relaxed_in": "r²SCAN", "starting_structure": "a calculated one from the Materials Project"}, "values": {"plasma_frequency_eV": 2.53, "rms_fermi_velocity_1e5_m_per_s": 2.54, "resistivity_times_mean_free_path_1e-16_ohm_m2": 22.6, "lowest_plasma_frequency_eV": 1.65, "highest_plasma_frequency_eV": 2.87, "resistivity_times_mean_free_path_along_best_axis_1e-16_ohm_m2": 18.3, "resistivity_times_mean_free_path_along_worst_axis_1e-16_ohm_m2": 41.9}, "ground_state": {"method": "r²SCAN", "program": "dft", "energy_above_hull_meV_per_atom": 40, "magnetic_order": "antiferromagnetic", "kind_of_order_is_decided_in_this_method": false}, "notes_on_the_results": {"notes": ["The plasma frequency is 2.87 eV in the ab plane and 1.65 along c, with a root mean square of 2.53.", "The resistivity times λ is 18.3 × 10⁻¹⁶ Ω m² in the ab plane and 41.9 along c, with a harmonic mean of 22.6.", "The remaining notes are on the crystal's structure and ground state.", "Another structure of this formula, a measured one (COD 1525232) in space group P4/nmm, lies 38 meV per atom below the crystal.", "The magnetic order is undecided, since the lowest states are too close to rank with confidence."]}, "run_times": {"this_property": ["r²SCAN single point with band energies, 5 runs (10 atoms, 800 k-points, spin-polarised): from 31 s (bands at 70 k-points) to 68 s (bands at 387 k-points) on 16 vCPUs, summing to 3.6 min.", "BoltzTraP2, band interpolation and Boltzmann transport, 3 runs (10 atoms, 14 bands): from 5 s (70 irreducible k-points) to 7 s (387 irreducible k-points) on 4 vCPUs (AMD EPYC), summing to 18 s.", "Together these used 59 vCPU-minutes."]}}